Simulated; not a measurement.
{"formula": "LaCoP", "space_group": "P6_3/mmc", "property": "orbital make-up of the electronic states", "method": {"name": "r²SCAN, with Löwdin's projections of the states", "program": "our DFT code", "known_error": "In our tests on 61 crystals, our DFT code and VASP agreed within 0.05 eV on a centre and 1 point on a share nine times in ten, but another choice of orbitals often changes a share by 10 to 60% of itself, and typically moves a centre by 0.1 eV, or by 0.3 for an early metal's d and 0.7 for a metal's p."}, "notes": ["Our DFT code projects the states on free atoms' orbitals, made orthogonal by Löwdin's method, and our own script averages over energy, so counts and shares are approximate.", "A shell's centre is the mean energy of the middle 80% of its filled states, over all its element's atoms, and its marks are the means around their 10% and 90% points. Its count includes its share of the bonds, so a formally empty shell has one too.", "Energies are from the Fermi level, and states are counted down to −12 eV, or −17 for La 5d and P 3p. A shell may have gaps between its marks, so its centre is a mean and needn't be a level. Weight in a distant band can pull a mark far out, and the centre too.", "Densities of states are of both spins, and are converged to about 5%, except beside narrow peaks and in dips. Those at the Fermi level are averaged over about 0.1 eV, so beside a steep edge they take in its tail.", "The rest of the states lies in shells that aren't named, such as most elements' outer s, or in no orbital, as between the atoms. Most metals' empty p shells aren't projected on, so their neighbours' counts and shares take in part of that weight.", "The d shell of La is wide enough to take in part of the neighbours' states, so its weight in the filled states and at the Fermi level can be too high.", "The f shell of La is empty in the free atom, so its count is mixed in from other states, and its weight in the filled states and at the Fermi level depends much on the projection.", "The remaining notes are on the crystal's structure and ground state.", "r²SCAN puts the magnetic metals Cr, Fe and Co too low in energy beside many of their compounds, so one that has been made can seem unstable, most of all where that element is among its competing phases.", "r²SCAN can give a metal moments that are too large, or that the real one lacks, and can choose the wrong order."], "caution": "The crystal's structure or ground state is in some doubt; see the notes after the results.", "structure": {"cell": {"a": 3.941, "c": 8.519}, "sites": [["La", "2a", 0, 0, 0], ["Co", "2c", "1/3", "2/3", 0.25], ["P", "2d", "1/3", "2/3", 0.75]], "relaxed_in": "r²SCAN", "starting_structure": "a calculated one from the Alexandria database"}, "values": {"filled_shells": {"La 5d": {"electrons_per_atom": 2.2, "centre_eV": null, "lower_mark_eV": null, "upper_mark_eV": -0.5}, "La 4f": {"electrons_per_atom": 0.2, "centre_eV": -1.8, "lower_mark_eV": -5.0, "upper_mark_eV": -0.3}, "Co 3d": {"electrons_per_atom": 7.9, "centre_eV": -1.7, "lower_mark_eV": -3.7, "upper_mark_eV": -0.5}, "P 3p": {"electrons_per_atom": 3.8, "centre_eV": -3.65, "lower_mark_eV": -5.1, "upper_mark_eV": -1.4}}, "states_at_the_fermi_level_per_eV_per_atom": 0.66, "mean_states_per_eV_per_atom_in_ranges_from_the_fermi_level": {"−1.5 to 0 eV": 1.17, "−0.3 to 0 eV": 0.68, "0 to 0.3 eV": 0.7, "0 to 1.5 eV": 0.65}, "shares_at_the_fermi_level_percent": {"Co 3d": 50, "La 5d": 25, "P 3p": 13, "La 4f": 4, "the rest": 9}, "states_at_the_fermi_level_per_eV_per_atom_of_its_element": {"La 5d": 0.49, "La 4f": 0.069, "Co 3d": 0.98, "P 3p": 0.25}}, "ground_state": {"method": "r²SCAN", "program": "our DFT code", "energy_above_hull_meV_per_atom": 195, "magnetic_order": "antiferromagnetic", "kind_of_order_is_decided_in_this_method": false}, "notes_on_the_results": {"notes": ["Part of La 5d lies far down, among the s bands, which pull its lower mark down to −8.3 eV, and can pull its centre too, which comes out at −2.64 eV, so neither is given as a value.", "Within 1.5 eV of the Fermi level the density of states, per eV and atom and averaged over about 0.1 eV, is highest (1.77) at −0.85 eV. It stays above half of that from −2.38 to −0.33 eV, which reaches beyond those 1.5 eV. Within 1.5 eV of the Fermi level it is lowest (0.15) at the upper end of that range.", "The remaining notes are on the crystal's structure and ground state.", "Learned potentials relaxed some other structures of this formula and put them higher, and DFT didn't calculate them, so one may still be lower.", "The magnetic order is undecided, since the lowest states are too close to rank with confidence."]}, "run_times": {"this_property": ["Our DFT code, r²SCAN single point with density of states (12 atoms, 300 k-points, 1,444-point k-mesh for the density of states, spin-polarised): 59 s on 16 vCPUs (AMD EPYC)."]}}